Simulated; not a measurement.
{"formula": "RbCaScF6", "space_group": "Imma", "property": "band gap", "method": {"name": "HSE06, without phonons or spin–orbit coupling, but for the values that name the coupling", "program": "dft"}, "notes": ["Coordinates of k are in the reciprocal axes of the conventional cell."], "structure": {"cell": {"a": 7.771, "b": 7.867, "c": 11.168}, "sites": [["Rb", "4e", 0, 0.25, 0.5934], ["Ca", "4c", 0.25, 0.25, 0.25], ["Sc", "4a", 0, 0, 0], ["F", "4e", 0, 0.25, 0.3444], ["F", "4e", 0, 0.25, 0.9575], ["F", "16j", 0.1845, 0.0377, 0.122]], "relaxed_in": "r²SCAN", "starting_structure": "a calculated one from the Alexandria database"}, "values": {"band_gap_eV": 8.09, "gap_type": "indirect, but nearly direct", "valence_top_at": "zone-boundary point k = (0, 0, 1)", "conduction_bottom_at": "Γ", "least_direct_gap_eV": 8.12, "least_direct_gap_at": "Γ", "band_gap_with_spin_orbit_eV": 8.09}, "ground_state": {"method": "r²SCAN", "program": "dft", "energy_above_hull_meV_per_atom": 73, "band_gap_eV": 6.85, "magnetic_order": "none"}, "notes_on_the_results": {"notes": ["Spin–orbit coupling doesn't change the gap in r²SCAN on this structure, and so is taken not to change HSE06's."], "on_the_method": {"known_error": "In our tests on 19 halides to which it gave over 6 eV, HSE06 was 2 eV narrower than the measured gap on average."}}, "run_times": {"this_property": ["HSE06 single point with band energies (18 atoms, 16 k-points, bands at 4 k-points): 21 s on 16 vCPUs (Intel Xeon).", "r²SCAN+SOC single point with band energies (18 atoms, 3×3×3 k-mesh, with a search for the band edges over many further k-points): 6 s on 16 vCPUs (AMD EPYC).", "Together these used 7.2 vCPU-minutes.", "Of these, the runs added for a study of the band edges with spin–orbit coupling (methods run: r²SCAN+SOC) used 96 vCPU-seconds.", "A calculation may also rest on runs that weren't added for it."]}}